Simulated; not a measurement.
{"material": "amorphous Fe₄₃Co₃₆B₂₁", "nominal_atomic_percent": {"B": 21.0, "Co": 36.0, "Fe": 43.0}, "how_its_cells_were_made": "The learned potential PET-OMat-S 1.0 cooled 4 melts of about 100 atoms (starting temperature 2700 to 2900 K) at 75 to 80 K/ps, with its pressure corrected to DFT's, to 45% of their starting temperature, and then to 300 K in a few ps. VASP, in r²SCAN at one k-point, with collinear spin from a ferromagnetic start, then relaxed each glass's atoms and volume at 0 K. So fast a quench leaves more disorder than a real glass has, and the composition may really crystallise or unmix.", "cell": "Number 3 of 4. One cell's values scatter about the glass's.", "atoms_in_the_cell": {"B": 21, "Co": 35, "Fe": 42}, "structure": {"method": "A learned potential's quench, relaxed in r²SCAN by VASP.", "cubic_cell_side_angstrom": 9.98, "positions_angstrom": {"B": [[5.49, 1.56, 6.64], [6.87, 8.58, 7.41], [6.99, 4.51, 6.86], [4.12, 7.79, 3.08], [5.52, 3.38, 7.04], [5.46, 8.69, 4.04], [2.24, 8.13, 9.3], [5.31, 7.41, 7.96], [3.8, 0.59, 9.07], [0.13, 0.8, 1.06], [9.71, 2.2, 0.13], [0.46, 6.49, 1.37], [2.31, 4.52, 9.4], [3.81, 4.38, 2.39], [2.7, 1.83, 2.81], [2.9, 9.38, 8.14], [9.23, 6.89, 4.65], [9.94, 1.93, 5.8], [1.48, 6.43, 7.22], [8.38, 9.81, 4.69], [6.81, 2.54, 3.14]], "Co": [[5.77, 8.32, 1.94], [0.44, 9.83, 4.87], [8.54, 8.16, 6.11], [0.95, 8.46, 7.77], [2.59, 5.34, 5.83], [7.33, 2.41, 6.99], [1.61, 3.05, 6.03], [1.23, 0.8, 7.07], [4.61, 2.54, 3.13], [8.22, 1.79, 4.63], [7.15, 6.51, 7.75], [9.73, 0.46, 9.03], [4.58, 0.44, 5.06], [7.66, 5.83, 5.34], [2.43, 1.23, 4.69], [6.11, 4.35, 8.88], [9.0, 3.8, 5.98], [3.59, 1.55, 0.96], [9.49, 6.24, 7.01], [1.59, 0.22, 2.33], [0.28, 7.69, 3.05], [6.15, 2.39, 1.13], [3.45, 1.47, 7.17], [1.05, 4.54, 7.69], [2.74, 9.25, 6.1], [0.36, 5.18, 4.75], [4.37, 6.25, 1.8], [4.34, 4.96, 4.2], [8.61, 2.24, 2.04], [4.95, 9.5, 7.59], [7.83, 2.45, 9.44], [4.21, 8.33, 9.71], [6.01, 7.7, 5.87], [8.49, 4.52, 8.28], [2.37, 6.26, 3.44]], "Fe": [[6.68, 0.43, 3.1], [3.27, 7.33, 7.48], [0.45, 2.3, 3.74], [8.27, 4.03, 3.69], [9.76, 2.52, 7.89], [8.88, 0.36, 6.76], [2.5, 7.82, 1.45], [7.97, 0.31, 0.66], [3.93, 6.01, 9.38], [0.24, 4.2, 9.95], [7.06, 0.47, 8.34], [9.2, 9.95, 2.8], [1.14, 7.47, 5.48], [5.1, 5.53, 6.57], [6.03, 4.44, 2.41], [4.14, 3.8, 0.45], [8.06, 8.09, 1.46], [8.28, 6.12, 2.68], [0.25, 4.65, 2.45], [0.27, 8.55, 0.61], [7.62, 8.15, 3.92], [5.18, 2.11, 8.8], [6.54, 8.27, 9.47], [2.12, 2.43, 8.96], [3.89, 7.3, 5.1], [5.47, 0.26, 0.48], [1.98, 0.1, 9.92], [4.13, 0.05, 2.73], [6.31, 3.56, 4.97], [8.72, 6.33, 9.84], [6.68, 0.04, 5.76], [2.22, 5.2, 1.3], [1.21, 6.41, 9.33], [4.0, 3.04, 5.54], [1.37, 2.56, 1.42], [3.56, 4.06, 7.77], [6.34, 6.16, 0.58], [8.71, 8.35, 8.57], [2.44, 8.73, 3.86], [5.95, 6.5, 3.73], [2.3, 3.77, 3.74], [7.99, 4.27, 1.0]]}}, "density": {"method": "The volume that VASP's r²SCAN gave after the learned potential's quench.", "known_error": "Against 31 measured amorphous metals it was 3% high on average, and its root-mean-square error in a change was 9%.", "g_per_cm3": 7.74}}